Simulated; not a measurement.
{"material": "amorphous SiO₂/largely crystalline HfO₂ with an oxide layer of 75% Na and 25% Ti", "family": "dipole layers between amorphous silica and largely crystalline hafnia", "design": {"dopant": "Ti", "codopant": "Na", "share": 75}, "added_cations_1e14_per_cm2": {"Na": 5.44, "Ti": 1.81}, "method": "Learned potentials made this structure. NEP89 quenched the two films, and PET-MAD relaxed them, and then, with every mass set to 25 u, melted the middle of the stack at 5000 K, held it at 3200 K for 4.5 ps, cooled it to 1400 K in 9 ps and then to 100 K, and relaxed it. r²SCAN at 500 eV (PAW, Γ point, dipole correction) then relaxed it for up to 12 steps, towards 0.12 eV/Å. Atoms tagged 0 stayed where the potentials put them, and those tagged 2 moved as one body. The undoped stacks' and crystalline oxides' values were calculated beforehand in the DFT code, with the same PAW files. A threshold shift is the vacuum step of a blank, which is the same stack with a layer of HfO₂, less this stack's.", "check_against_measurements": "This method missed its check: for six elements, differences between mean shifts were 0.32 V off, where 0.25 was allowed and predicting no change gives 0.44. That supports a large change's direction, and not its size. The other quantities are unchecked. No measured shift was compared for Na. Measured with Ti alone, in other stacks: about +0.25 V for 1 nm of its oxide (Maeng et al., Applied Physics Letters 96, 082905, 2010).", "limits": "There is no silicon channel, gate metal or fixed charge, and the layer was put at the interface by hand. The potentials have no explicit long-range electrostatics. PET-MAD's energies favour large dipoles more than r²SCAN's do, so it probably exaggerates differences between layers. The slab's free faces can set its gap. The melt's height is fixed by an assumed volume for each oxide, which the added thickness mostly repeats.", "note": "This is one small glass. Its step scatters from glass to glass by 0.6 to 1.2 V, depending on the layer, so only the mean of many is a prediction. A state's shares are as the DFT code divides it among the atoms, and another division would give other shares.", "zero_of_the_shifts": "The blank only adds HfO₂ to HfO₂, which should shift nothing, yet its vacuum step lies 0.26 ± 0.05 V from that of the stack with no layer, for an unknown cause. So the zero of these shifts is unsure by about that much, and those from the blank were mostly more negative than the measured ones.", "threshold_shift_of_all_cells_V": {"mean": -1.309, "standard_error": 0.075, "cells": 128, "mean_from_the_stack_with_no_layer": -1.045}, "r2SCAN": {"vacuum_step_hafnia_less_silica_eV": -1.469, "slab_gap_eV": 2.182, "highest_filled_state_shares": {"O": 0.94, "Si": 0.05, "Hf": 0.0, "Ti": 0.0, "Na": 0.01}, "lowest_empty_state_shares": {"O": 0.2, "Si": 0.0, "Hf": 0.04, "Ti": 0.75, "Na": 0.0}, "threshold_shift_V": -0.208, "largest_force_left_eV_per_angstrom": 0.095, "dopants": {"Na": {"effective_coordination_number": 3.38, "oxygen_bond_angstrom": 2.372, "share_of_its_oxygens_on_Si": 0.65, "share_of_its_oxygens_on_Hf": 0.47}, "Ti": {"effective_coordination_number": 5.14, "oxygen_bond_angstrom": 1.908, "share_of_its_oxygens_on_Si": 0.27, "share_of_its_oxygens_on_Hf": 0.91}}, "Si_O_Si_bridges": 43, "oxygens_on_one_Si": 10, "O_O_bonds": 0}, "structure_from_the_learned_potentials": {"cell_angstrom": [10.5, 10.5, 28.0], "elements": "O O O O Si O O Si Si Si O O Si O O O O Si Si O O O O O Si Si O Si O O O O O Si Si Si O Si Si Si Si O O O O O O Si O O O O O O O O O O Si Si Si O O Si O O Si O O O Si O O O Hf O O Hf O O O Hf O O Hf O Hf Hf O O O O Hf Hf Hf O O O Hf Hf O O O O O O O Hf Hf Hf Hf O O Hf Hf O O O O Hf O O Hf Hf O Hf O Hf O O O Hf O O O O O O Hf O O O O O O Ti Na O O O Na Na O O Na Na Na Ti O", "tags": "010010111110011101101110100110101000000001110010011010100001000001101110212112121222212221121112211222222211111112221111121121121212121222221211111111111111111", "positions_angstrom": [[6.782, 2.084, 7.284], [9.932, 8.194, 10.224], [2.41, 1.189, 8.081], [6.141, 0.869, 5.044], [1.752, 5.473, 11.933], [6.708, 7.78, 6.312], [7.545, 6.185, 13.069], [10.358, 1.947, 10.825], [10.359, 4.894, 9.553], [7.061, 7.555, 12.172], [2.524, 4.023, 12.2], [4.824, 8.987, 5.165], [7.979, 6.825, 6.73], [4.826, 2.454, 11.776], [4.639, 5.946, 9.925], [1.113, 5.421, 10.446], [10.348, 5.186, 7.966], [2.331, 0.465, 9.518], [8.777, 7.294, 9.694], [9.706, 1.882, 7.686], [1.245, 1.143, 10.502], [7.642, 8.868, 12.84], [9.023, 5.658, 10.05], [5.014, 4.557, 7.481], [4.688, 2.043, 10.214], [10.426, 5.354, 6.35], [1.465, 5.712, 5.898], [8.087, 3.104, 15.965], [2.117, 9.406, 9.145], [2.702, 5.34, 8.176], [10.249, 3.335, 9.977], [10.083, 3.88, 5.794], [9.99, 2.126, 12.342], [9.359, 0.531, 8.52], [7.016, 2.098, 5.671], [4.957, 0.007, 5.772], [5.346, 5.989, 5.222], [6.513, 0.741, 8.141], [1.21, 9.049, 7.804], [5.143, 7.518, 5.832], [9.977, 2.309, 6.14], [7.392, 7.463, 10.577], [6.311, 5.989, 15.509], [8.327, 4.322, 17.068], [9.336, 6.486, 5.855], [7.905, 10.429, 8.159], [3.739, 0.74, 10.224], [2.366, 6.455, 7.049], [0.948, 1.643, 5.805], [5.407, 7.485, 12.098], [6.077, 1.348, 9.62], [7.331, 5.355, 6.92], [0.13, 8.634, 14.348], [8.602, 1.874, 5.331], [4.117, 3.379, 9.481], [1.222, 7.476, 7.594], [6.362, 3.542, 5.271], [3.753, 7.246, 6.695], [2.174, 0.802, 6.485], [4.497, 6.286, 11.536], [5.979, 4.816, 6.2], [10.334, 9.829, 8.079], [5.356, 10.391, 7.37], [4.13, 4.898, 8.797], [1.809, 9.721, 6.457], [2.94, 6.602, 11.884], [4.06, 3.631, 12.638], [3.577, 0.885, 5.664], [9.259, 0.935, 10.088], [4.941, 4.96, 12.374], [7.597, 5.63, 14.625], [8.545, 7.534, 8.05], [7.646, 5.682, 21.13], [9.374, 4.496, 19.205], [2.394, 6.801, 21.426], [2.24, 6.599, 15.591], [0.665, 5.824, 13.075], [9.396, 1.55, 21.427], [5.486, 0.672, 15.404], [7.644, 8.208, 20.937], [5.998, 4.485, 18.867], [4.144, 4.218, 22.526], [4.136, 2.961, 20.943], [5.895, 8.174, 22.889], [2.394, 1.552, 21.428], [0.725, 1.987, 17.487], [5.896, 6.8, 21.421], [4.144, 9.467, 22.524], [2.397, 5.367, 22.956], [0.639, 9.97, 17.225], [2.316, 7.1, 19.128], [0.641, 8.208, 20.94], [7.673, 8.53, 18.846], [2.338, 0.627, 17.646], [4.162, 3.335, 18.824], [5.898, 5.366, 22.95], [0.643, 2.958, 20.945], [9.4, 9.635, 19.047], [5.896, 0.599, 17.483], [5.896, 1.55, 21.426], [9.395, 2.923, 22.898], [2.392, 8.174, 22.896], [5.895, 0.114, 22.953], [2.396, 0.116, 22.954], [4.144, 0.435, 21.134], [7.644, 2.958, 20.942], [4.092, 2.073, 17.207], [0.41, 6.871, 14.867], [7.632, 3.323, 18.868], [0.645, 3.429, 18.858], [4.152, 8.582, 18.866], [9.156, 1.91, 15.81], [7.727, 10.114, 17.174], [0.644, 9.463, 22.525], [7.645, 9.462, 22.523], [9.396, 0.113, 22.954], [4.218, 7.329, 17.28], [2.324, 9.619, 19.075], [5.833, 7.149, 19.288], [9.543, 0.655, 17.535], [9.475, 7.071, 19.318], [7.646, 0.433, 21.136], [2.451, 5.901, 17.453], [5.78, 6.04, 17.468], [9.394, 8.171, 22.892], [0.595, 8.495, 18.78], [4.117, 4.772, 17.262], [7.646, 4.216, 22.522], [5.909, 1.874, 19.228], [9.394, 5.365, 22.952], [2.549, 1.843, 19.301], [0.646, 4.215, 22.529], [2.417, 4.377, 19.05], [5.894, 2.926, 22.894], [9.007, 6.174, 15.261], [0.646, 0.432, 21.135], [0.647, 5.68, 21.136], [2.394, 2.925, 22.899], [9.397, 6.799, 21.423], [4.136, 8.21, 20.94], [9.202, 1.86, 19.138], [4.144, 5.684, 21.135], [6.983, 2.393, 16.989], [7.721, 6.986, 17.539], [5.961, 9.642, 18.983], [4.067, 1.724, 15.345], [9.083, 4.357, 12.347], [7.756, 3.94, 14.587], [4.11, 10.016, 17.367], [0.162, 7.297, 17.147], [10.28, 8.836, 12.19], [7.574, 0.24, 11.557], [4.048, 3.11, 14.153], [0.589, 4.878, 17.353], [3.445, 8.632, 15.42], [0.453, 1.554, 14.323], [8.294, 8.968, 14.982], [9.432, 5.916, 17.753], [2.544, 0.8, 15.461]]}, "structure_after_r2SCAN": {"cell_angstrom": [10.5, 10.5, 28.0], "elements": "O O O O Si O O Si Si Si O O Si O O O O Si Si O O O O O Si Si O Si O O O O O Si Si Si O Si Si Si Si O O O O O O Si O O O O O O O O O O Si Si Si O O Si O O Si O O O Si O O O Hf O O Hf O O O Hf O O Hf O Hf Hf O O O O Hf Hf Hf O O O Hf Hf O O O O O O O Hf Hf Hf Hf O O Hf Hf O O O O Hf O O Hf Hf O Hf O Hf O O O Hf O O O O O O Hf O O O O O O Ti Na O O O Na Na O O Na Na Na Ti O", "tags": "010010111110011101101110100110101000000001110010011010100001000001101110212112121222212221121112211222222211111112221111121121121212121222221211111111111111111", "positions_angstrom": [[6.782, 2.084, 7.284], [10.071, 8.136, 10.174], [2.41, 1.189, 8.081], [6.141, 0.869, 5.044], [1.831, 5.548, 11.833], [6.708, 7.78, 6.312], [7.663, 6.499, 12.873], [10.334, 1.972, 10.797], [10.347, 4.924, 9.545], [7.074, 7.827, 12.016], [2.654, 4.122, 12.079], [4.824, 8.987, 5.165], [7.979, 6.825, 6.73], [4.922, 2.52, 11.759], [4.683, 6.043, 9.796], [1.136, 5.427, 10.382], [10.348, 5.186, 7.966], [2.329, 0.474, 9.519], [8.838, 7.334, 9.668], [9.706, 1.882, 7.686], [1.215, 1.149, 10.481], [7.56, 9.187, 12.663], [9.016, 5.692, 10.05], [5.014, 4.557, 7.481], [4.687, 2.067, 10.212], [10.426, 5.354, 6.35], [1.465, 5.712, 5.898], [8.238, 3.373, 15.638], [2.131, 9.417, 9.14], [2.702, 5.34, 8.176], [10.218, 3.365, 9.976], [10.083, 3.88, 5.794], [9.951, 2.134, 12.31], [9.359, 0.531, 8.52], [7.016, 2.098, 5.671], [4.957, 0.007, 5.772], [5.346, 5.989, 5.222], [6.513, 0.741, 8.141], [1.21, 9.049, 7.804], [5.143, 7.518, 5.832], [9.977, 2.309, 6.14], [7.439, 7.652, 10.451], [6.421, 6.231, 15.245], [8.564, 4.563, 16.732], [9.336, 6.486, 5.855], [7.905, 10.429, 8.159], [3.708, 0.788, 10.277], [2.366, 6.455, 7.049], [0.948, 1.643, 5.805], [5.422, 7.673, 11.942], [6.058, 1.366, 9.609], [7.331, 5.355, 6.92], [0.177, 8.898, 13.96], [8.602, 1.874, 5.331], [4.103, 3.406, 9.506], [1.222, 7.476, 7.594], [6.362, 3.542, 5.271], [3.753, 7.246, 6.695], [2.174, 0.802, 6.485], [4.563, 6.436, 11.388], [5.979, 4.816, 6.2], [10.334, 9.829, 8.079], [5.356, 10.391, 7.37], [4.13, 4.898, 8.797], [1.809, 9.721, 6.457], [3.0, 6.69, 11.753], [4.203, 3.812, 12.507], [3.577, 0.885, 5.664], [9.245, 0.933, 10.09], [5.092, 5.108, 12.168], [7.731, 5.914, 14.394], [8.545, 7.534, 8.05], [7.765, 6.127, 20.785], [9.482, 4.934, 18.872], [2.513, 7.246, 21.081], [2.362, 6.994, 15.269], [0.751, 5.866, 12.981], [9.515, 1.994, 21.083], [5.676, 0.951, 15.102], [7.762, 8.653, 20.593], [6.126, 4.862, 18.52], [4.263, 4.662, 22.181], [4.255, 3.406, 20.598], [6.013, 8.619, 22.544], [2.512, 1.997, 21.083], [0.843, 2.36, 17.136], [6.015, 7.245, 21.076], [4.262, 9.911, 22.179], [2.516, 5.812, 22.611], [0.747, 10.337, 16.878], [2.434, 7.505, 18.794], [0.76, 8.652, 20.595], [7.807, 8.903, 18.501], [2.451, 0.994, 17.317], [4.264, 3.714, 18.479], [6.016, 5.81, 22.605], [0.761, 3.403, 20.6], [9.53, 10.039, 18.74], [6.042, 0.943, 17.191], [6.014, 1.995, 21.081], [9.514, 3.367, 22.553], [2.511, 8.619, 22.551], [6.013, 0.559, 22.608], [2.514, 0.561, 22.609], [4.263, 0.88, 20.789], [7.763, 3.403, 20.597], [4.234, 2.415, 16.879], [0.511, 7.179, 14.58], [7.755, 3.707, 18.525], [0.742, 3.826, 18.498], [4.267, 8.97, 18.527], [9.26, 2.147, 15.465], [7.861, 10.434, 16.87], [0.763, 9.908, 22.18], [7.764, 9.907, 22.178], [9.514, 0.558, 22.61], [4.332, 7.712, 16.942], [2.432, 10.016, 18.742], [5.943, 7.546, 18.955], [9.668, 1.015, 17.237], [9.592, 7.492, 18.968], [7.764, 0.878, 20.791], [2.567, 6.287, 17.124], [5.867, 6.41, 17.165], [9.512, 8.616, 22.547], [0.708, 8.879, 18.437], [4.217, 5.141, 16.944], [7.765, 4.661, 22.178], [6.027, 2.267, 18.901], [9.512, 5.81, 22.607], [2.668, 2.251, 18.95], [0.764, 4.659, 22.184], [2.515, 4.77, 18.71], [6.012, 3.37, 22.549], [9.119, 6.469, 15.071], [0.764, 0.876, 20.79], [0.765, 6.125, 20.791], [2.512, 3.37, 22.555], [9.515, 7.244, 21.078], [4.255, 8.655, 20.595], [9.35, 2.282, 18.811], [4.262, 6.129, 20.79], [7.118, 2.72, 16.673], [7.824, 7.31, 17.232], [6.092, 10.017, 18.68], [4.228, 1.969, 15.069], [9.186, 4.48, 12.236], [7.906, 4.232, 14.277], [4.242, 10.399, 17.066], [0.274, 7.669, 16.805], [10.187, 9.393, 11.866], [7.416, 0.721, 11.712], [4.243, 3.474, 14.062], [0.711, 5.26, 16.997], [3.647, 8.951, 15.014], [0.632, 1.64, 14.148], [8.424, 9.32, 14.705], [9.536, 6.283, 17.388], [2.688, 1.06, 15.147]]}, "run_times": ["melt and quench of 2 cells with the learned potential PET-MAD, 64 runs (159 atoms): 2,550 to 6,234 s each on 4 vCPUs (AMD EPYC, Intel Xeon).", "r²SCAN relaxation, 128 runs (159 atoms): 99 to 938 s each on 16 vCPUs (AMD EPYC, Intel Xeon).", "HSE06 single point, 4 runs (159 atoms): 542 to 815 s each on 16 vCPUs (AMD EPYC, Intel Xeon)."]}